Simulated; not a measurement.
{"formula": "MgPdGa4", "space_group": "Cmcm", "property": "relaxed structure and formation energy", "method": {"name": "r²SCAN", "program": "dft", "known_error": "On alloys and other crystals with few anions or none in our tests, it missed measured formation enthalpies by 0.05 eV per atom and volumes by 1.5% on average. Its competing phases and elements may have used any of our builds. Put on one zero, their energies agreed within 0.13 meV per atom in nine of ten, but about one magnetic run in fifty ended in another state."}, "notes": ["The hull is built from a list of measured and predicted phases of these elements, in the same method. Most of those were relaxed by a learned potential and then loosely by DFT, which in a few left the potential's cell as it was.", "In our tests the cohesive energies of 22 transition metals missed by 0.4 eV per atom on average, and a compound carries its elements' errors in proportion.", "The states at the Fermi level are averaged over about 0.1 eV.", "A label such as Ga1 counts that element's sites, in the structure's order.", "The formation energy is relative to hcp Mg, fcc Pd (ferromagnetic in r²SCAN, unlike the real metal; the moments lower that metal by about 10 meV per Pd atom) and α-Ga.", "Our list of phases has no other structure of this formula, so none was compared."], "structure": {"cell": {"a": 3.958, "b": 14.324, "c": 7.389}, "sites": [["Mg", "4c", 0, 0.3693, 0.25], ["Pd", "4c", 0, 0.7347, 0.25], ["Ga", "4a", 0, 0, 0], ["Ga", "4c", 0, 0.5585, 0.25], ["Ga", "8f", 0, 0.1774, 0.0521]], "relaxed_in": "r²SCAN", "before_relaxation": {"source": "a guess, made by putting other elements into a known structure and scaling its cell", "space_group": "Cmcm", "cell": {"a": 3.722, "b": 14.587, "c": 7.935}, "sites": [["Mg", "4c", 0, 0.3729, 0.25], ["Pd", "4c", 0, 0.735, 0.25], ["Ga", "4a", 0, 0, 0], ["Ga", "4c", 0, 0.5597, 0.25], ["Ga", "8f", 0, 0.1787, 0.0413]]}}, "values": {"formation_energy_eV_per_atom": -0.28, "energy_above_hull_meV_per_atom": 37, "cohesive_energy_eV_per_atom": 3.14, "band_gap_eV": 0.0, "states_at_fermi_level_per_eV_per_atom": 0.29, "unenhanced_sommerfeld_coefficient_mJ_per_K2_per_mol_of_atoms": 0.68, "density_g_per_cm3": 6.5, "volume_Å3_per_atom": 17.45, "magnetic_order": "none", "dimensions_of_bonding": 3, "is_polar": false, "nearest_neighbours_Å": {"Pd–Ga": 2.52, "Ga–Ga": 2.57, "Mg–Ga": 2.71}, "neighbours": {"Mg": "11 Ga (1 at 2.71 and 10 at 3.06 to 3.29 Å) and 2 Pd at 2.76 Å", "Pd": "7 Ga (1 at 2.52, 2 at 2.56 and 4 at 2.59 Å) and 2 Mg at 2.76 Å", "Ga1": "6 Ga (2 at 2.57 and 4 at 2.83 Å) and 4 Mg at 3.29 Å", "Ga2": "1 Pd at 2.52 Å, 1 Mg at 2.71 Å and 8 Ga (4 at 2.83 and 4 at 2.99 Å)", "Ga3": "3 Pd (1 at 2.56 and 2 at 2.59 Å), 6 Ga (1 at 2.57 and 5 at 2.92 to 2.99 Å) and 3 Mg (2 at 3.06 and 1 at 3.11 Å)"}, "shortest_distances_of_other_pairs_Å": {"Mg–Mg": 3.96, "Pd–Pd": 3.96}, "lowest_mixture_of_other_formulas": [{"formula": "MgPdGa2", "space_group": "Cmcm", "share_of_atoms": 0.667, "formation_energy_eV_per_atom": -0.476, "structure_is_from": "OQMD"}, {"formula": "Ga", "share_of_atoms": 0.333}], "energy_above_that_mixture_meV_per_atom": 37}, "notes_on_the_results": {"notes": ["DFT reaches this structure both by itself and after a learned potential has taken the relaxation's first steps. No distortion of lower symmetry was looked for, except any that an order of spins or orbitals brings, so the crystal may be unstable against one.", "No moments survive from a start with parallel spins."]}, "run_times": {"relaxation_and_ground_state": ["The learned potential PET-MAD, first guess at the structure, which DFT may not use (12 atoms): 19 s on 4 vCPUs (AMD EPYC).", "r²SCAN single point, 4 runs (12 atoms): from 20 s (160 k-points, light settings) to 35 s (160 k-points, spin-polarised, light settings) on 4 vCPUs (Intel Xeon), summing to 1.8 min.", "r²SCAN single point (12 atoms, 480 k-points): 16 s on 16 vCPUs (Intel Xeon).", "r²SCAN relaxation, 3 runs (12 atoms): from 12 s (192 k-points, 7 steps) to 37 s (192 k-points, 12 steps) on 16 vCPUs, summing to 66 s.", "r²SCAN relaxation (12 atoms, 80 k-points, 6 steps): 40 s on 4 vCPUs (Intel Xeon).", "r²SCAN single point with band energies (12 atoms, 240 k-points, bands at 208 k-points): 12 s on 16 vCPUs (AMD EPYC).", "Together these used 36 vCPU-minutes."]}}